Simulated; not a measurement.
{"formula": "Cu2CdSnSe2S2", "space_group": "C2", "property": "lattice thermal conductivity", "of": {"temperature_K": 300}, "method": {"name": "the phonons' Boltzmann equation with three-phonon, four-phonon and isotope scattering, and wave-like tunnelling between branches, on forces from r²SCAN", "program": "The DFT code, phono3py 4.13 and FourPhonon 1.3, with our own scripts for the force constants", "known_error": "In our test of r²SCAN near 300 K on 44 crystals that are bonded in three dimensions, it lay typically 13% above single crystals' measured values and 50% above polycrystals', and one in ten was off by a factor of 2."}, "notes": ["Se and S are ordered here on sites with like surroundings, over which a real sample may mix them at random. The conductivity is the ordered model's. Scattering by disorder is left out, so the disordered alloy's may be several times lower, above all where it mixes unlike masses.", "The conductivity is a mean over directions, for the perfect lattice as it is at 0 K, whether or not that survives to this temperature.", "The force constants were fitted to the forces in 178 randomly displaced supercells, without the long-range forces of Born charges, for which the crystal's gap in r²SCAN is too narrow.", "The strongest bonds set the cubic forces' share, which says little of a loosely held atom.", "The carriers' medians are weighted by the heat that each mode carries, and that of the free path needn't be the product of the other two. These medians follow whichever modes still carry the heat, so more scattering can raise them.", "Branches are counted from the lowest at each wavevector.", "The phonons' mesh has 1,210 wavevectors, and a listed mode's share of the heat is that of all its equivalent wavevectors together. The modes nearest Γ also stand for the longer waves that the mesh misses, so their shares, and those of the lowest frequencies, depend on the mesh. The four-phonon rates are sampled at random, so the lifetime and share of a mode that is scattered mostly that way can be far off.", "Tunnelling between branches is in the conductivity, and is left out of the shares of the heat and of the medians.", "Wavevectors q are in the reciprocal axes of the conventional cell.", "The values leave out spin–orbit coupling.", "The remaining notes are on the crystal's structure and ground state.", "r²SCAN puts Cu's and Ag's filled d levels too high, so such a compound's gap is typically 0.6 to 1.1 eV too narrow, and can close."], "structure": {"cell": {"a": 12.514, "b": 5.706, "c": 5.722, "beta": 116.73}, "sites": [["Cu", "4c", 0.2497, 0, 0.7203], ["Cd", "2a", 0, 0.992, 0], ["Sn", "2b", 0, 0.5105, 0.5], ["Se", "4c", 0.143, 0.2598, 0.8858], ["S", "4c", 0.1374, 0.7453, 0.3945]], "relaxed_in": "r²SCAN", "starting_structure": "a calculated one from the Open Quantum Materials Database"}, "values": {"conductivity_W_per_m_K": 4.3, "conductivity_by_axis_W_per_m_K": {"a": 4.2, "b": 4.3, "c": 4.6}, "principal_conductivities_W_per_m_K": [4.0, 4.3, 4.6], "isotopically_pure_conductivity_W_per_m_K": 4.3, "conductivity_in_100_nm_grains_W_per_m_K": 1.9, "conductivity_by_axis_within_one_100_nm_grain_W_per_m_K": {"a": 1.7, "b": 2.0, "c": 2.1}, "frequency_below_which_heat_is_carried_in_100_nm_grains_cm-1": {"50%": 36, "90%": 77}, "percent_of_heat_by_the_lowest_three_branches_in_100_nm_grains": 78, "lattice_thermal_diffusivity_mm2_per_s": 2.5, "isochoric_heat_capacity_MJ_per_m3_K": 1.71, "heat_carriers": {"median_free_path_nm": 170, "median_speed_km_per_s": 2.1, "median_lifetime_ps": 56, "percent_of_heat_capacity_that_carries_half_the_heat": 0.31}, "frequency_below_which_heat_is_carried_cm-1": {"50%": 27, "90%": 56}, "percent_of_heat_by_frequency_cm-1": {"0 to 20": 25, "20 to 30": 31, "30 to 40": 23, "40 to 50": 9, "50 to 60": 3, "60 to 70": 2, "70 to 80": 3, "over 80": 4}, "percent_of_heat_by_branch": {"1": 36, "2": 30, "3": 24, "4": 1, "5": 1, "6": 2, "7 to 24": 6}, "modes_that_carry_the_most_heat": [{"branch": 3, "at": "q = (1/5, 0, 0)", "equivalent_wavevectors": 2, "frequency_cm-1": 24, "speed_km_per_s": 3.9, "lifetime_ps": 150, "percent_of_heat": 3.9}, {"branch": 3, "at": "q = (0, 1/11, 0)", "equivalent_wavevectors": 2, "frequency_cm-1": 21, "speed_km_per_s": 3.9, "lifetime_ps": 150, "percent_of_heat": 3.6}, {"branch": 3, "at": "q = (1/5, 0, −1/11)", "equivalent_wavevectors": 2, "frequency_cm-1": 27, "speed_km_per_s": 4.2, "lifetime_ps": 110, "percent_of_heat": 3.2}, {"branch": 2, "at": "q = (1/5, 1/11, −1/11)", "equivalent_wavevectors": 4, "frequency_cm-1": 17, "speed_km_per_s": 2.3, "lifetime_ps": 190, "percent_of_heat": 2.7}, {"branch": 1, "at": "q = (0, 0, 1/11)", "equivalent_wavevectors": 2, "frequency_cm-1": 11, "speed_km_per_s": 2.3, "lifetime_ps": 320, "percent_of_heat": 2.7}, {"branch": 3, "at": "q = (0, 0, 1/11)", "equivalent_wavevectors": 2, "frequency_cm-1": 25, "speed_km_per_s": 4.2, "lifetime_ps": 90, "percent_of_heat": 2.6}, {"branch": 3, "at": "q = (1/5, 1/11, 0)", "equivalent_wavevectors": 4, "frequency_cm-1": 34, "speed_km_per_s": 4.0, "lifetime_ps": 51, "percent_of_heat": 2.2}, {"branch": 3, "at": "q = (1/5, 1/11, −1/11)", "equivalent_wavevectors": 4, "frequency_cm-1": 36, "speed_km_per_s": 4.2, "lifetime_ps": 43, "percent_of_heat": 2.2}], "heat_capacity_weighted_anharmonic_linewidth_percent_of_frequency": 3.6, "cubic_forces_at_classical_thermal_displacements_percent_of_harmonic": 23, "four_phonon_percent_of_heat_carrying_phonons_scattering": 16, "tunnelling_percent_of_conductivity": 2}, "ground_state": {"method": "r²SCAN", "program": "dft", "energy_above_hull_meV_per_atom": 16, "magnetic_order": "none"}, "notes_on_the_results": {"notes": ["The direction of the lowest principal value lies 7° from the normal to b and c.", "The conductivity would be 20% higher without four-phonon scattering, and unchanged in the relaxation-time approximation.", "Our own correction for the longest sound waves, which phono3py's mesh samples poorly, gives 18% of the conductivity.", "The grains' walls are taken to scatter every phonon. The conductivity in grains includes 0.09 W/(m K) of tunnelling, which was calculated again with the walls' scattering added to the modes' widths. The values by axis within one grain include tunnelling.", "By the fitted force constants, the lowest optical mode at Γ is 54 cm⁻¹, with 37% of its kinetic energy on Cu, 32% on Cd and 21% on Se; and the lowest mode of the waves that double the cell, at q = (1/2, 1/2, 1/2), is 42 cm⁻¹, with 45% of its kinetic energy on Cd, 25% on Sn and 22% on Se. A mode can be low because its atoms are heavy, so these shares needn't show which atom is held most loosely.", "A separate calculation of its harmonic spectrum, by frozen waves, found no imaginary mode at its own wavevectors."]}, "run_times": {"this_property": ["Drawing of randomly displaced supercells: 1 s on 4 vCPUs (AMD EPYC).", "r²SCAN single point, 182 runs: from 13 s (24 atoms, 32 k-points) to 71 s (40 atoms, 60 k-points) on 16 vCPUs, summing to 76 min.", "phono3py and FourPhonon, phonon Boltzmann transport with three-phonon scattering and randomly sampled four-phonon processes, after a fit of force constants to given forces (8 atoms, 1,210 three-phonon q-points): 4.4 min on 16 vCPUs (Intel Xeon).", "Together these used 21 vCPU-hours."]}}